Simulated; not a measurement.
{"formula": "BaSr3Sn2", "space_group": "Pmc2_1", "property": "effective masses", "method": {"name": "r²SCAN without spin–orbit coupling or phonons, as the bare bands' conductivity masses, averaged over each edge's carriers at 300 K", "program": "The DFT code and BoltzTraP2 26.3.1", "known_error": "In our tests against HSE06 with spin–orbit coupling, r²SCAN's mean masses were 8% off for the electrons of 12 semiconductors and 13% off for the holes of nine, which were mostly too light."}, "notes": ["A carrier's mass is the harmonic mean over directions.", "The distance to the next band is the least at one k-point, among the states within 0.1 eV of the edge.", "Spin–orbit coupling on its heavy atoms can change the masses markedly."], "caution": "The crystal's structure or ground state is in some doubt; see the notes after the results.", "values": {"electron_mass_mₑ": 0.22, "electron_masses_by_direction_mₑ": {"along a": 0.1, "along c": 0.49, "along b": 0.58}, "electron_density_of_states_mass_mₑ": 0.28, "effective_density_of_conduction_states_at_300_K_per_cm3": 3.7e+18, "conduction_bottom_at": "Γ", "distance_to_the_next_conduction_band_eV": 0.64, "hole_mass_mₑ": 0.41, "hole_masses_by_direction_mₑ": {"along a": 0.17, "along c": 0.88, "along b": 2.8}, "hole_density_of_states_mass_mₑ": 0.78, "effective_density_of_valence_states_at_300_K_per_cm3": 1.7e+19, "valence_top_at": "Γ", "distance_to_the_next_valence_band_eV": 0.02}, "structure": {"cell": {"a": 5.43, "b": 10.134, "c": 8.721}, "sites": [["Ba", "2a", 0, 0.07, 0], ["Sr", "2a", 0, 0.3279, 0.3704], ["Sr", "2b", 0.5, 0.178, 0.6709], ["Sr", "2b", 0.5, 0.4281, 0.0436], ["Sn", "2a", 0, 0.358, 0.7614], ["Sn", "2b", 0.5, 0.147, 0.2781]], "relaxed_in": "r²SCAN", "starting_structure": "a calculated one from the Alexandria database"}, "ground_state": {"method": "r²SCAN", "program": "dft", "energy_above_hull_meV_per_atom": 4, "magnetic_order": "none"}, "notes_on_the_results": {"notes": ["The remaining notes are on the crystal's structure and ground state.", "In r²SCAN, a gap as narrow as this crystal's is often half the real one, or less."]}, "run_times": {"this_property": ["r²SCAN single point with band energies (12 atoms, 54 k-points, bands at 28 k-points): 36 s on 4 vCPUs (AMD EPYC).", "r²SCAN single point with band energies, 5 runs (12 atoms, 54 k-points): from 24 s (bands at 192 k-points) to 51 s (bands at 320 k-points) on 16 vCPUs (AMD EPYC), summing to 3.0 min.", "BoltzTraP2, band interpolation and Boltzmann transport (12 atoms, 6 bands, 584 irreducible k-points): 11 s on 4 vCPUs (AMD EPYC).", "Together these used 50 vCPU-minutes."]}}